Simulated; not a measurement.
{"formula": "NiGa2SnO6", "space_group": "R3", "property": "magnetic ground state among collinear orders", "method": {"name": "r²SCAN+U (U = 2.4 eV on Ni)", "program": "dft", "known_error": "On oxides and halides with a U in our tests, it told rightly whether a magnet has a net moment or is an antiferromagnet in 158 of 184, missed measured ordered moments by 0.3 μB on average, and gave an order to 10 of 11 that really have none. Its competing phases and elements may have used one too. Put on one zero, their energies agreed within 0.13 meV per atom in nine of ten, but about one magnetic run in fifty ended in another state."}, "notes": ["The moments are spins alone, and a site's is that within a sphere whose radius is about 0.4 of its atom's shortest bond.", "A label such as O1 counts that element's sites, in the structure's order.", "The values with spin–orbit coupling rest on a further run, with no atom moved and the spins started along c. All the others leave it out.", "In our tests on oxides of divalent Mn or Ni, the gap in r²SCAN with a U was mostly too narrow, by up to 1.8 eV."], "caution": "Some of these results are doubtful; see the notes after them.", "structure": {"cell": {"a": 5.116, "c": 13.731}, "sites": [["Ni", "3a", 0, 0, 0], ["Ga", "3a", 0, 0, 0.2107], ["Ga", "3a", 0, 0, 0.7065], ["Sn", "3a", 0, 0, 0.4978], ["O", "9b", 0.0384, 0.3548, 0.7702], ["O", "9b", 0.0421, 0.6845, 0.2697]], "relaxed_in": "r²SCAN+U (U = 2.4 eV on Ni)", "starting_structure": "a calculated one from the Alexandria database"}, "values": {"magnetic_order": "antiferromagnetic", "kind_of_order_is_decided_in_this_method": true, "net_moment_μB_per_formula_unit": 0.0, "site_moments_μB": {"Ni": [1.71, -1.71], "O1": [0.04, -0.04], "O2": [0.03, -0.03]}, "with_spin_orbit": {"sizes_of_spin_moments_μB": {"Ni": 1.71}}, "without_it_on_the_same_k_points": {"sizes_of_spin_moments_μB": {"Ni": 1.71}}, "list_of_orders": [{"order": "the ground state's order (spins opposed in none of the Ni–Ni pairs at 5.12 Å and all at 5.45 Å)", "energy_meV_per_magnetic_atom": -0.6}, {"order": "spins opposed in 2/3 of the Ni–Ni pairs at 5.12 Å and 2/3 at 5.45 Å", "energy_meV_per_magnetic_atom": -0.2}, {"order": "spins opposed in 2/3 of the Ni–Ni pairs at 5.12 Å and 1/3 at 5.45 Å", "energy_meV_per_magnetic_atom": 0.0}, {"order": "parallel spins", "energy_meV_per_magnetic_atom": 0}]}, "ground_state": {"method": "r²SCAN+U", "program": "dft", "energy_above_hull_meV_per_atom": 76}, "notes_on_the_results": {"notes": ["By their coarse meshes of k-points, the list's energies can be several meV off.", "The lowest orders that were compared lie within 1 meV per magnetic atom of each other, so in this method the crystal would order only below about 10 K, if at all, unless other pairs of spins couple more strongly.", "Spins are parallel out to 5.12 Å, and opposed in all of the Ni–Ni pairs at 5.45 Å and in all at 7.47 Å. The spins form alternating (001) layers, 4.6 Å apart.", "This is the lowest state found from five collinear starts. The list's distances and energies, per Ni, are from rougher runs with fewer k-points, on the structure relaxed from parallel spins. With the full k-points, and relaxed only where that promised a gain, this state lies 0.6 meV per Ni below parallel spins. Relaxing this order promised next to no gain, so its structure is the one to which the parallel start relaxed. The list leaves out the state without moments, which lies at +2659."]}}